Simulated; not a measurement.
{"formula": "TaPd2Pt4", "space_group": "C2/m", "property": "Bader charges", "method": {"name": "r²SCAN, with Bader's analysis of the density", "program": "our DFT code", "known_error": "In our tests on over 100 crystals, our DFT code's and VASP's mean charges of an element differed by 0.01 e in the median, and by about 0.3 e at most, in perchlorates, where our DFT code's match a calculation with all the electrons."}, "notes": ["Sites are numbered by element in the order of the structure's list, and are given only where an element's atoms differ by 0.05 e or more.", "A Bader charge is not an oxidation state: in a salt it's usually smaller, and in an alloy it also counts how the atoms share the space.", "Our own script averages the atoms' charges, and gives any maximum of the density on a bond between two like atoms of a non-metal or metalloid to those atoms.", "Electrons between the atoms, as in an electride, count as an atom's unless the density has a maximum there.", "The values leave out spin–orbit coupling."], "values": {"mean_charges_e": {"Ta": 1.79, "Pd": -0.22, "Pt": -0.34}, "charges_of_unlike_sites_e": {"Pt1": -0.25, "Pt2": -0.43}, "mean_basin_volumes_Å3": {"Ta": 12.0, "Pd": 14.5, "Pt": 16.6}}, "structure": {"cell": {"a": 8.866, "b": 3.919, "c": 6.241, "beta": 98.31}, "sites": [["Ta", "2a", 0, 0, 0], ["Pd", "4i", 0.2854, 0, 0.8637], ["Pt", "4i", 0.1459, 0, 0.4204], ["Pt", "4i", 0.4332, 0, 0.2823]], "relaxed_in": "r²SCAN", "starting_structure": "a calculated one from the Alexandria database"}, "ground_state": {"method": "r²SCAN", "program": "our DFT code", "energy_above_hull_meV_per_atom": 59, "magnetic_order": "none"}, "run_times": {"this_property": ["Our DFT code, r²SCAN single point with Bader charges (7 atoms, 864 k-points): 13 s on 16 vCPUs (AMD EPYC)."]}}